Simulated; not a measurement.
{"series": "AlN with n Zn on cation sites and n Ti on cation sites, in a cell of 48 formula units, as a film at -1% strain", "what_changes": "the number n", "about": "These values are gathered from the members' own records, and the series may have further members that aren't given here. A pair of members is compared in the methods that have both. The methods disagree on it if two put it in opposite orders, each by more than any stated margin, and it's otherwise too close to tell if one is within that margin. Signs are counted likewise. A percentage is null where the mean size is within the margin. Agreement between methods doesn't show that they're right.", "quantities": [{"quantity": "the wurtzite phase's gap, in eV", "methods_and_checks": ["DFT, from structures that the learned potential PET-MAD proposed. Each semilocal functional has its own relaxations, and any other method is a single point on those of r²SCAN+rVV10. A film is a bulk cell, strained from its own composition's stress-free wurtzite phase. The gap counts a defect's level. The nearest checks against measurements follow. The HSE06 gap, against AlScN, AlBN, AlYN and ZnMgO films: 12% off on 13 values (mark 10%); the changes are 39% off; 7 of 8 go the right way. This missed our marks."], "members": [{"member": "n = 0 (Al48N48)", "r²SCAN+rVV10": 5.11, "r²SCAN": 5.12, "PBEsol": 4.32, "LDA": 4.63, "HSE06": 5.85, "G₀W₀@r²SCAN": 6.65}, {"member": "n = 4 (Al40Zn4Ti4N48)", "r²SCAN+rVV10": 2.05, "r²SCAN": 2.06, "PBEsol": 1.8, "LDA": 1.78, "HSE06": 3.01}, {"member": "n = 8 (Al32Zn8Ti8N48)", "r²SCAN+rVV10": 1.51, "r²SCAN": 1.52, "PBEsol": 1.29, "LDA": 1.26, "HSE06": 2.42}], "agreement": {"margin": 0.03, "all methods": {"on_each_member's_sign": {"agree": 3, "disagree": 0}, "on_each_pair's_order": {"agree": 3, "disagree": 0}}, "r²SCAN against r²SCAN+rVV10": {"on_each_member's_sign": {"agree": 3, "disagree": 0}, "on_each_pair's_order": {"agree": 3, "disagree": 0}, "mean_difference": 0.01, "mean_absolute_difference_as_percent_of_the_mean_size": 0.3, "mean_absolute_difference_in_changes_between_members_as_percent_of_their_mean_size": 0.0}, "PBEsol against r²SCAN+rVV10": {"on_each_member's_sign": {"agree": 3, "disagree": 0}, "on_each_pair's_order": {"agree": 3, "disagree": 0}, "mean_difference": -0.42, "mean_absolute_difference_as_percent_of_the_mean_size": 14.5, "mean_absolute_difference_in_changes_between_members_as_percent_of_their_mean_size": 15.8}, "LDA against r²SCAN+rVV10": {"on_each_member's_sign": {"agree": 3, "disagree": 0}, "on_each_pair's_order": {"agree": 3, "disagree": 0}, "mean_difference": -0.333, "mean_absolute_difference_as_percent_of_the_mean_size": 11.5, "mean_absolute_difference_in_changes_between_members_as_percent_of_their_mean_size": 6.4}, "HSE06 against r²SCAN+rVV10": {"on_each_member's_sign": {"agree": 3, "disagree": 0}, "on_each_pair's_order": {"agree": 3, "disagree": 0}, "mean_difference": 0.87, "mean_absolute_difference_as_percent_of_the_mean_size": 30.1, "mean_absolute_difference_in_changes_between_members_as_percent_of_their_mean_size": 6.1}}}, {"quantity": "the barrier to uniform reversal by the layered hexagonal structure, in meV per formula unit", "methods_and_checks": ["DFT, from structures that the learned potential PET-MAD proposed. Each semilocal functional has its own relaxations, and any other method is a single point on those of r²SCAN+rVV10. A film is a bulk cell, strained from its own composition's stress-free wurtzite phase. A barrier is its top over the starting state, so it leaves out the larger climb from any lower structure on the way. Barriers have no measured values. The nearest checks against measurements follow, for r²SCAN+rVV10. The steepest slope of a uniform reversal's energy against its polarisation, in stress-free cells, against alloy films' coercive fields: 4.0 times as large on 9 values (mark 50%). This missed our marks. In clamped AlScN it's 6 times. Films switch by nuclei and moving walls. That slope's relative changes, against those of coercive fields: the changes are 39% off; 12 of 14 go the right way. This met our marks."], "members": [{"member": "n = 0 (Al48N48)", "r²SCAN+rVV10": 519.0, "r²SCAN": 522.8, "PBEsol": 478.8, "LDA": 490.9, "HSE06": 514.1, "RPA@r²SCAN": 517.4}, {"member": "n = 4 (Al40Zn4Ti4N48)", "r²SCAN+rVV10": 430.4, "r²SCAN": 434.6, "PBEsol": 391.4, "LDA": 400.3, "HSE06": 427.6}, {"member": "n = 8 (Al32Zn8Ti8N48)", "r²SCAN+rVV10": 401.4, "r²SCAN": 406.2, "PBEsol": 365.0, "LDA": 371.7, "HSE06": 403.7}], "agreement": {"margin": 2.0, "all methods": {"on_each_member's_sign": {"agree": 3, "disagree": 0}, "on_each_pair's_order": {"agree": 3, "disagree": 0}}, "r²SCAN against r²SCAN+rVV10": {"on_each_member's_sign": {"agree": 3, "disagree": 0}, "on_each_pair's_order": {"agree": 3, "disagree": 0}, "mean_difference": 4.27, "mean_absolute_difference_as_percent_of_the_mean_size": 0.9, "mean_absolute_difference_in_changes_between_members_as_percent_of_their_mean_size": 0.9}, "PBEsol against r²SCAN+rVV10": {"on_each_member's_sign": {"agree": 3, "disagree": 0}, "on_each_pair's_order": {"agree": 3, "disagree": 0}, "mean_difference": -38.5, "mean_absolute_difference_as_percent_of_the_mean_size": 8.6, "mean_absolute_difference_in_changes_between_members_as_percent_of_their_mean_size": 3.2}, "LDA against r²SCAN+rVV10": {"on_each_member's_sign": {"agree": 3, "disagree": 0}, "on_each_pair's_order": {"agree": 3, "disagree": 0}, "mean_difference": -29.3, "mean_absolute_difference_as_percent_of_the_mean_size": 6.5, "mean_absolute_difference_in_changes_between_members_as_percent_of_their_mean_size": 1.7}, "HSE06 against r²SCAN+rVV10": {"on_each_member's_sign": {"agree": 3, "disagree": 0}, "on_each_pair's_order": {"agree": 3, "disagree": 0}, "mean_difference": -1.8, "mean_absolute_difference_as_percent_of_the_mean_size": 0.7, "mean_absolute_difference_in_changes_between_members_as_percent_of_their_mean_size": 6.1}}}, {"quantity": "the barrier on the lowest free path found, in meV per formula unit", "methods_and_checks": ["DFT, from structures that the learned potential PET-MAD proposed. Each semilocal functional has its own relaxations, and any other method is a single point on those of r²SCAN+rVV10. A film is a bulk cell, strained from its own composition's stress-free wurtzite phase. A barrier is its top over the starting state, so it leaves out the larger climb from any lower structure on the way. On a free path the rows of atoms needn't reverse in step, so its barrier depends on the cell's size. The main method is r²SCAN+rVV10. The other methods have only the saddle that is highest in the main one. Barriers have no measured values. The nearest checks against measurements follow, for r²SCAN+rVV10. The steepest slope of a uniform reversal's energy against its polarisation, in stress-free cells, against alloy films' coercive fields: 4.0 times as large on 9 values (mark 50%). This missed our marks. In clamped AlScN it's 6 times. Films switch by nuclei and moving walls. That slope's relative changes, against those of coercive fields: the changes are 39% off; 12 of 14 go the right way. This met our marks."], "members": [{"member": "n = 0 (Al48N48)", "r²SCAN+rVV10": 101.4, "r²SCAN": 97.4, "PBEsol": 99.2, "LDA": 103.2, "HSE06": 98.3}, {"member": "n = 4 (Al40Zn4Ti4N48)", "r²SCAN+rVV10": 87.7, "r²SCAN": 83.4, "PBEsol": 86.1, "LDA": 90.3, "HSE06": 83.8}, {"member": "n = 8 (Al32Zn8Ti8N48)", "r²SCAN+rVV10": 89.1, "r²SCAN": 85.6, "PBEsol": 83.2, "LDA": 86.7, "HSE06": 84.9}], "agreement": {"margin": 2.0, "all methods": {"on_each_member's_sign": {"agree": 3, "disagree": 0}, "on_each_pair's_order": {"agree": 2, "disagree": 1}}, "r²SCAN against r²SCAN+rVV10": {"on_each_member's_sign": {"agree": 3, "disagree": 0}, "on_each_pair's_order": {"agree": 2, "disagree": 0, "too_close_to_tell": 1}, "mean_difference": -3.93, "mean_absolute_difference_as_percent_of_the_mean_size": 4.2, "mean_absolute_difference_in_changes_between_members_as_percent_of_their_mean_size": 5.8}, "PBEsol against r²SCAN+rVV10": {"on_each_member's_sign": {"agree": 3, "disagree": 0}, "on_each_pair's_order": {"agree": 2, "disagree": 0, "too_close_to_tell": 1}, "mean_difference": -3.23, "mean_absolute_difference_as_percent_of_the_mean_size": 3.5, "mean_absolute_difference_in_changes_between_members_as_percent_of_their_mean_size": 31.4}, "LDA against r²SCAN+rVV10": {"on_each_member's_sign": {"agree": 3, "disagree": 0}, "on_each_pair's_order": {"agree": 2, "disagree": 0, "too_close_to_tell": 1}, "mean_difference": 0.667, "mean_absolute_difference_as_percent_of_the_mean_size": 2.4, "mean_absolute_difference_in_changes_between_members_as_percent_of_their_mean_size": 36.5}, "HSE06 against r²SCAN+rVV10": {"on_each_member's_sign": {"agree": 3, "disagree": 0}, "on_each_pair's_order": {"agree": 2, "disagree": 0, "too_close_to_tell": 1}, "mean_difference": -3.73, "mean_absolute_difference_as_percent_of_the_mean_size": 4.0, "mean_absolute_difference_in_changes_between_members_as_percent_of_their_mean_size": 8.0}}}, {"quantity": "the polarisation that reverses by the layered hexagonal structure, in μC/cm²", "methods_and_checks": ["DFT, from structures that the learned potential PET-MAD proposed. Each semilocal functional has its own relaxations, and any other method is a single point on those of r²SCAN+rVV10. A film is a bulk cell, strained from its own composition's stress-free wurtzite phase. The nearest checks against measurements follow, for r²SCAN+rVV10. The polarisation, against the remanent one of AlScN, AlBN, AlYN, AlGdN, GaScN and ZnMgO films: 7% off on 15 values (mark 10%); the changes are 37% off; 6 of 6 go the right way. This met our marks."], "members": [{"member": "n = 0 (Al48N48)", "r²SCAN+rVV10": 139.8, "r²SCAN": 139.5, "PBEsol": 138.8, "LDA": 141.1}, {"member": "n = 4 (Al40Zn4Ti4N48)", "r²SCAN+rVV10": 135.6, "r²SCAN": 135.4, "PBEsol": 134.8, "LDA": 136.9}, {"member": "n = 8 (Al32Zn8Ti8N48)", "r²SCAN+rVV10": 133.8, "r²SCAN": 133.5, "PBEsol": 133.1, "LDA": 135.3}], "agreement": {"margin": 0.3, "all methods": {"on_each_member's_sign": {"agree": 3, "disagree": 0}, "on_each_pair's_order": {"agree": 3, "disagree": 0}}, "r²SCAN against r²SCAN+rVV10": {"on_each_member's_sign": {"agree": 3, "disagree": 0}, "on_each_pair's_order": {"agree": 3, "disagree": 0}, "mean_difference": -0.267, "mean_absolute_difference_as_percent_of_the_mean_size": 0.2, "mean_absolute_difference_in_changes_between_members_as_percent_of_their_mean_size": 1.7}, "PBEsol against r²SCAN+rVV10": {"on_each_member's_sign": {"agree": 3, "disagree": 0}, "on_each_pair's_order": {"agree": 3, "disagree": 0}, "mean_difference": -0.833, "mean_absolute_difference_as_percent_of_the_mean_size": 0.6, "mean_absolute_difference_in_changes_between_members_as_percent_of_their_mean_size": 5.0}, "LDA against r²SCAN+rVV10": {"on_each_member's_sign": {"agree": 3, "disagree": 0}, "on_each_pair's_order": {"agree": 3, "disagree": 0}, "mean_difference": 1.37, "mean_absolute_difference_as_percent_of_the_mean_size": 1.0, "mean_absolute_difference_in_changes_between_members_as_percent_of_their_mean_size": 3.3}}}]}